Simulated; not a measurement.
{"formula": "HgS", "space_group": "F-43m", "property": "dilute substitutional solute", "of": {"solute": "Al"}, "method": {"name": "r²SCAN+rVV10 supercell, relaxed in a fixed cell and corrected for its strain", "program": "dft", "known_error": "In pure non-magnetic metals, plain r²SCAN missed 22 measured heats of solution by 0.13 eV on average and up to 0.5, 32 changes of volume by 0.6 Å³ and up to 3.8, with transition metals' the worst, and 18 bindings with a vacancy by 0.07 eV and up to 0.2, and all three heats at saturation were 0.3 to 0.7 eV too high; no compound was checked."}, "notes": ["One atom of Al took the place of one of Hg or S in a supercell of 54 atoms that repeats every 12.5 Å, and the atoms were relaxed in the fixed cell. Each of two unlike sites was calculated.", "The values leave out spin–orbit coupling.", "The remaining notes are on the crystal's structure and ground state.", "A real form can lie above another if it is made at high pressure or temperature. DFT can also misrank two forms, as r²SCAN puts rutile above anatase, and hcp Co above bcc."], "caution": "Some of these results are doubtful; see the notes after them.", "values": {"heat_of_solution_from_its_element_eV": null, "heat_of_solution_at_saturation_eV": null, "change_of_volume_Å3_per_solute_atom": null, "strongest_binding_with_a_neighbouring_vacancy_that_is_not_rare_at_that_chemical_potential_eV": null}, "structure": {"cell": {"a": 5.895}, "sites": [["Hg", "4a", 0, 0, 0], ["S", "4c", 0.25, 0.25, 0.25]], "relaxed_in": "r²SCAN+rVV10", "starting_structure": "a measured one from the Crystallography Open Database"}, "ground_state": {"method": "r²SCAN+rVV10", "program": "dft", "energy_above_hull_meV_per_atom": 42, "magnetic_order": "none"}, "notes_on_the_results": {"notes": ["With the Al on Hg, a check fails. It seems to shift the Fermi level of so small a supercell, which can make its energy far too high. With a lone vacancy of Hg, a check fails. It seems to shift the Fermi level of so small a supercell, which can make its energy far too high. So the numbers below are only as calculated, and none counts as a value.", "Its heat of solution on Hg is −2.53 eV, counted from fcc Al (space group Fm-3m), so dissolving it gives off heat. That is for the growth of the host that favours the solute most, with a chemical potential, counted from the element at 0 K, of −0.40 eV for Hg, in equilibrium with elemental S. The heat would be 2.03 eV on S, in the growth that favours each. So those differences needn't be site preferences. The Al prefers the site of Hg to that of S by 4.96 eV where the host is grown poorest in Hg, and the site of Hg to that of S by 4.16 eV where it is poorest in S. At saturation the heat on Hg is 0.53 eV, with chemical potentials, counted from the elements at 0 K, of −2.65 eV for Al and 0.00 eV for Hg, in equilibrium with elemental Hg and solid HgAl₂S₄ from the Materials Project. The higher the heat at saturation, the less dissolves.", "With the Al on Hg, relaxing moves the nearest atoms: 4 S by 0.25 Å inwards. The Al stays on the site, and as nearest neighbours has 4 S at 2.30 Å. By the cell's stress and the host's bulk modulus, each atom of Al would shrink the crystal by 6.2 Å³, or 24% of a mean atom's volume. This state has no moments, and no run started with one on the solute.", "On S the Al would change the volume by −1.1 Å³, and has 4 Hg at 2.54 Å.", "Its binding energy with a vacancy of S at 2.55 Å is −0.66 eV, so they repel. There the Al, which is on Hg, moves 0.68 Å away from the empty site. With other neighbours it is 1.17 eV for Hg at 4.17 Å. Each is counted from the solute and the vacancy in cells of their own, with every cell corrected for its strain. A lone vacancy takes 1.51 eV on S and 1.91 eV on Hg, in the growth for which the heat of solution is given. A kind that takes over 0.3 eV more than the cheapest is rare, and its binding doesn't count.", "No site between the atoms was calculated. Each cell was relaxed again after the Al, or a lone vacancy's neighbour, had been pushed 0.3 Å off its place, so that no symmetry could hold it. That lowered the cell's energy by 0.12 eV for the lone Al on S and 0.38 eV for the lone vacancy of S, and the results above are for those forms. A lower form may still have been missed. Zero-point motion and the entropy of vibrations are left out.", "Only the neutral solute was calculated. The host's bands only touch or overlap slightly, so the real crystal may have a gap, and a charged solute may then cost less.", "The remaining notes are on the crystal's structure and ground state.", "The crystal lies 42 meV per atom above another structure of this formula, a measured one (COD 9012082) in space group P3_221.", "The ground state's bands, in r²SCAN+rVV10, touch or overlap only slightly, and that functional can close a real gap."]}, "run_times": {"this_property": ["Choice of a supercell: 2 s on 16 vCPUs (AMD EPYC).", "r²SCAN+rVV10 single point (2 atoms, 15×15×15 k-mesh): 8 s on 4 vCPUs (AMD EPYC).", "r²SCAN+rVV10 single point, 2 runs (2 atoms, 15×15×15 k-mesh): 6 s each on 4 vCPUs (AMD EPYC).", "r²SCAN+rVV10 single point, 9 runs (5×5×5 k-mesh): from 37 s (53 atoms) to 5.1 min (54 atoms) on 16 vCPUs (AMD EPYC), summing to 19 min.", "r²SCAN+rVV10 relaxation in a fixed cell, 19 runs (16 k-points): from 14 s (54 atoms, 3 steps) to 2.4 min (53 atoms, 9 steps) on 16 vCPUs (AMD EPYC), summing to 18 min.", "r²SCAN+rVV10 relaxation in a fixed cell (53 atoms, 16 k-points, 7 steps): 38 s on 16 vCPUs (AMD EPYC).", "Together these used 10 vCPU-hours.", "Its runs, timed or not, include those on the perfect crystal, but not any shared ones behind its elements' energies and its competing phases."]}}